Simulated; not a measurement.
{"formula": "KAgScCl6", "space_group": "C2", "property": "magnetic ground state among collinear orders", "method": {"name": "r²SCAN+rVV10", "program": "dft", "known_error": "On insulators without a U in our tests, it told rightly whether a magnet has a net moment or is an antiferromagnet in 124 of 135, missed measured ordered moments by 0.4 μB on average, and gave an order to 9 of 22 that really have none. Its competing phases and elements may have used any of our builds. Put on one zero, their energies agreed within 0.13 meV per atom in nine of ten, but about one magnetic run in fifty ended in another state."}, "notes": ["The moments are spins alone, and a site's is that within a sphere whose radius is about 0.4 of its atom's shortest bond.", "A label such as Cl1 counts that element's sites, in the structure's order.", "Without a U, the gap in r²SCAN+rVV10 of a compound with moments on an open d shell can be several times too narrow."], "caution": "Some of these results are doubtful; see the notes after them.", "structure": {"cell": {"a": 6.912, "b": 10.976, "c": 6.606, "beta": 94.36}, "sites": [["K", "2a", 0, 0, 0], ["Ag", "2b", 0, 0.3182, 0.5], ["Sc", "2b", 0, 0.662, 0.5], ["Cl", "4c", 0.1199, 0.4849, 0.726], ["Cl", "4c", 0.1658, 0.7966, 0.7432], ["Cl", "4c", 0.1968, 0.1617, 0.6936]], "relaxed_in": "r²SCAN+rVV10", "starting_structure": "a calculated one from the Alexandria database"}, "values": {"magnetic_order": "antiferromagnetic", "kind_of_order_is_decided_in_this_method": false, "net_moment_μB_per_formula_unit": 0.0, "site_moments_μB": {"Ag": [0.39, -0.39], "Cl1": [0.14, -0.14], "Cl3": [0.11, -0.11]}, "list_of_orders": [{"order": "the ground state's order (spins opposed in none of the Ag–Ag pairs at 6.49 Å and all at 6.61 Å)", "energy_meV_per_magnetic_atom": -0.7}, {"order": "spins opposed in half of the Ag–Ag pairs at 6.49 Å and all at 6.61 Å", "energy_meV_per_magnetic_atom": -0.4}, {"order": "spins opposed in half of the Ag–Ag pairs at 6.49 Å and none at 6.61 Å", "energy_meV_per_magnetic_atom": -0.3}, {"order": "spins opposed in all of the Ag–Ag pairs at 6.49 Å and none at 6.61 Å", "energy_meV_per_magnetic_atom": -0.3}, {"order": "parallel spins", "energy_meV_per_magnetic_atom": 0}]}, "ground_state": {"method": "r²SCAN+rVV10", "program": "dft", "energy_above_hull_meV_per_atom": 43}, "notes_on_the_results": {"notes": ["By their coarse meshes of k-points, the list's energies can be several meV off.", "The lowest orders that were compared lie within 1 meV per magnetic atom of each other, so in this method the crystal would order only below about 10 K, if at all, unless other pairs of spins couple more strongly.", "The magnetic order is undecided, since the lowest states are too close to rank with confidence. One of them has a net moment of 1.0 μB per formula unit, and the values are for another. Spins are parallel out to 6.49 Å, and opposed in all of the Ag–Ag pairs at 6.61 Å and in none at 6.91 Å. The spins form alternating (001) layers, 6.6 Å apart. With its spins parallel, the net moment is 1.00 μB per formula unit, which counts the spin outside the spheres too.", "This is the lowest state found from seven collinear starts. The list's distances and energies, per Ag, are from rougher runs with fewer k-points, on the structure relaxed from parallel spins. With the full k-points, and relaxed only where that promised a gain, this state lies 0.7 meV per Ag below parallel spins. Relaxing this order promised next to no gain, so its structure is the one to which the parallel start relaxed. The gap depends on the order: in r²SCAN+rVV10 and on the same k-points, another state, with a net moment of 1.0 μB per formula unit, has a gap that is 0.08 eV narrower. In the rougher runs, an opposed order at −0.3 meV per Ag has a gap in r²SCAN+rVV10 that is 0.13 eV wider than parallel spins'. The list leaves out further states, from +0.1 up."]}}